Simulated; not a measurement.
{"formula": "FeRhNbO6", "space_group": "P4_2nm", "property": "magnetic ground state among collinear orders", "method": {"name": "r²SCAN+U (U = 2.5 eV on Fe)", "program": "dft", "known_error": "On oxides and halides with a U in our tests, it told rightly whether a magnet has a net moment or is an antiferromagnet in 158 of 184, missed measured ordered moments by 0.3 μB on average, and gave an order to 10 of 11 that really have none. Its competing phases and elements may have used one too. Put on one zero, their energies agreed within 0.13 meV per atom in nine of ten, but about one magnetic run in fifty ended in another state."}, "notes": ["The moments are spins alone, and a site's is that within a sphere whose radius is about 0.4 of its atom's shortest bond. That holds only a third to three quarters of a 4d or 5d ion's spin.", "A label such as O1 counts that element's sites, in the structure's order."], "caution": "Some of these results are doubtful; see the notes after them.", "values": {"magnetic_order": "antiferromagnetic", "kind_of_order_is_decided_in_this_method": false, "net_moment_μB_per_formula_unit": 0.0, "site_moments_μB": {"Fe": [3.96, -3.96], "Rh": [0.45, -0.45], "O1": [0.08, -0.08], "O2": [0.08, -0.08]}, "list_of_orders": [{"order": "the ground state's order (spins opposed in none of the Fe–Rh pairs at 3.04 Å, half at 3.63 Å, all of the Fe–Fe pairs at 4.65 Å and all of the Fe–Rh pairs at 6.11 Å)", "energy_meV_per_magnetic_atom": -21}, {"order": "Fe opposed to Rh (spins opposed in all of the Fe–Rh pairs at 3.04 Å, all at 3.63 Å, none of the Fe–Fe pairs at 4.65 Å and all of the Fe–Rh pairs at 6.11 Å)", "energy_meV_per_magnetic_atom": -18.9}, {"order": "spins opposed in all of the Fe–Rh pairs at 3.04 Å, half at 3.63 Å, half of the Fe–Fe pairs at 4.65 Å and none of the Fe–Rh pairs at 6.11 Å", "energy_meV_per_magnetic_atom": -9.2}, {"order": "parallel spins", "energy_meV_per_magnetic_atom": 0}]}, "structure": {"cell": {"a": 4.637, "c": 9.157}, "sites": [["Fe", "2a", 0, 0, 0], ["Rh", "2a", 0, 0, 0.3327], ["Nb", "2a", 0, 0, 0.6627], ["O", "4c", 0.1971, 0.1971, 0.1688], ["O", "4c", 0.1974, 0.1974, 0.502], ["O", "4c", 0.201, 0.201, 0.8291]], "relaxed_in": "r²SCAN+U (U = 2.5 eV on Fe)", "starting_structure": "a calculated one from the Alexandria database"}, "ground_state": {"method": "r²SCAN+U", "program": "dft", "energy_above_hull_meV_per_atom": 88}, "notes_on_the_results": {"notes": ["By their coarse meshes of k-points, the list's energies can be several meV off.", "The magnetic order is undecided, since the lowest states are too close to rank with confidence. One of them has a net moment of 4.0 μB per formula unit, and the values are for another. Spins are parallel out to 3.05 Å, and opposed in half of the Fe–Rh pairs at 3.62 Å and in all of the Fe–Fe pairs at 4.64 Å.", "This is the lowest state found from 16 collinear starts. The list's distances and energies, per Fe or Rh atom, are from rougher runs with fewer k-points, on the structure relaxed from parallel spins. With the two compared states relaxed and with the full k-points, this state lies 23 meV per Fe or Rh atom below parallel spins. The list leaves out further states, from −12.0 up.", "The electrons with a U may settle in several states, and this is the lowest that a search found in this cell.", "The crystal has moments on Rh, which has no U, and in our tests on such compounds so narrow a gap in r²SCAN+U was typically a seventh of HSE06's.", "The ground state leaves out spin–orbit coupling, which is strong on Rh, and can change or remove the moments, and with them the order and any gap."]}}